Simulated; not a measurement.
{"material": "amorphous P₀.₇Al₀.₃O₂.₂ on GaSb", "family": "amorphous insulators on silicon, germanium and other cubic channels", "design": {"channel": "GaSb", "host": "P", "guest": "Al", "share": 0.3, "nitrogen": 0}, "what": "one periodic stack of amorphous P₀.₇Al₀.₃O₂.₂ and GaSb(001), with two interfaces", "formula": "Al16Ga48O131P38Sb40", "method": "A stack is periodic, with two abrupt interfaces on GaSb(001), and has no native oxide, interlayer, hydrogen or fixed charge. Both of the channel's faces end in Ga. The insulator has just enough extra anions to take the electrons of the faces' cut bonds. The insulator was melted and quenched between the faces by the learned potential PET-MAD, with every mass set to 25 u, under restraints that keep the channel whole, its back bonds free of anions, the anions apart and the film unpolarised. Then r²SCAN relaxed it for up to about eight steps at one k-point, with the channel's inner planes held, and lined up the two sides by the potentials at their atoms. The insulator's edges are medians over 6 cells of the glass alone, which PET-MAD quenched and r²SCAN relaxed. They are from PBE0 with 1/ε∞ of exact exchange, in one snapshot of PET-MAD's zero-point and 300 K vibrations. The channel's edges are HSE06's at r²SCAN's lattice, with the valence edge raised as spin–orbit coupling raises r²SCAN's. The code is our DFT code, but for the channel's lattice and spin–orbit shift and the glass's ε∞, which are VASP's.", "check_against_measurements": {"summary": "This method failed its check, against internal photoemission from one group on 12 channels and photoemission from seven groups on silicon. Between channels, a change in the insulator's conduction edge over the channel's valence edge was 0.68 eV off (root mean square), where 0.5 was allowed and predicting no change gives 0.70. A change of insulator was 0.69 eV off for electrons, against 0.64, and 0.87 for holes, against 0.92. Without silica, both were about twice as far off as predicting no change. Against internal photoemission, the conduction edges of insulators other than silica lay 0.5 eV too low on silicon, on average, and 0.5 eV too high on germanium. Barriers for holes were 0.7 eV too high on average, and Al₂O₃'s and HfO₂'s on silicon 0.9 to 2.3 eV too high. Nine of the alloy channels weren't compared, SiGe among them. The channel's gap, which the barrier for electrons subtracts, is unchecked, as are the density, the permittivity and the bonds.", "properties": {}}, "caveats": ["The potential feels no long-range field, and it sets where the ions near the interface end up, and so the interface's dipole. Melting eight pairs again in r²SCAN moved their mean barriers by up to 0.7 eV, and the standard errors leave that out.", "A stack has a gap if r²SCAN gives it over 0.3 eV at its one k-point. The others are averaged in, and the mean is unsound if they are the majority.", "By our own rule, a cell is partly crystallised if its cations' strongest Bragg peak is over half a perfect crystal's. Glassy ones have 0.15 to 0.4 of it, and some lie between.", "The hybrid's gaps of these glasses can miss those of real films by about 2 eV either way. Silica's is 9.9 eV against a measured 8.9 (Afanas'ev and Stesmans, 2000)."], "this_stack": {"electron_barrier_ev": 4.78, "hole_barrier_ev": 3.848, "r2scan_gap_at_one_k_point_ev": 0.076}, "mean_of_all_stacks": {"electron_barrier_ev": 4.07, "hole_barrier_ev": 4.557, "percent_with_a_gap": 50.0}, "partly_crystallised": false, "strongest_bragg_peak_of_the_cations": 0.187, "mean_atom_of_the_channel_faces": {"bonds_to_insulator_anions": 2.062, "bonds_to_insulator_cations": 0.0, "bonds_along_the_face": 0.0, "share_with_under_four_bonds": 0.0}, "largest_force_left_ev_angstrom": 0.085, "quench_ps": 13.8, "structure_from_learned_potential": {"lattice_angstrom": [[12.272, 0.0, 0.0], [0.0, 12.272, 0.0], [0.0, 0.0, 35.565]], "sites_fractional": [["Ga", 0.0214, 0.0444, 0.4334], ["Ga", 0.2197, 0.2268, 0.4243], ["Ga", 0.0195, 0.5289, 0.4274], ["Ga", 0.2131, 0.7243, 0.4263], ["Ga", 0.4922, 0.0041, 0.4283], ["Ga", 0.7654, 0.2626, 0.433], ["Ga", 0.4802, 0.4973, 0.4292], ["Ga", 0.753, 0.7671, 0.4291], ["Sb", 0.1208, 0.3799, 0.3859], ["Sb", 0.3745, 0.1314, 0.3862], ["Sb", 0.1188, 0.8872, 0.3906], ["Sb", 0.3704, 0.6303, 0.3858], ["Sb", 0.623, 0.376, 0.3916], ["Sb", 0.8808, 0.1367, 0.3869], ["Sb", 0.62, 0.8794, 0.3858], ["Sb", 0.8687, 0.6291, 0.3878], ["Ga", 0.0027, 0.2543, 0.3432], ["Ga", 0.2505, 0.9989, 0.3456], ["Ga", 0.999, 0.7549, 0.3466], ["Ga", 0.2509, 0.4999, 0.3443], ["Ga", 0.5041, 0.2549, 0.3453], ["Ga", 0.7527, 0.0039, 0.3457], ["Ga", 0.4996, 0.7508, 0.344], ["Ga", 0.7464, 0.4988, 0.3464], ["Sb", 0.125, 0.125, 0.3019], ["Sb", 0.375, 0.375, 0.3019], ["Sb", 0.125, 0.625, 0.3019], ["Sb", 0.375, 0.875, 0.3019], ["Sb", 0.625, 0.125, 0.3019], ["Sb", 0.875, 0.375, 0.3019], ["Sb", 0.625, 0.625, 0.3019], ["Sb", 0.875, 0.875, 0.3019], ["Ga", 0.0, 0.0, 0.2588], ["Ga", 0.25, 0.25, 0.2588], ["Ga", 0.0, 0.5, 0.2588], ["Ga", 0.25, 0.75, 0.2588], ["Ga", 0.5, 0.0, 0.2588], ["Ga", 0.75, 0.25, 0.2588], ["Ga", 0.5, 0.5, 0.2588], ["Ga", 0.75, 0.75, 0.2588], ["Sb", 0.125, 0.375, 0.2157], ["Sb", 0.375, 0.125, 0.2157], ["Sb", 0.125, 0.875, 0.2157], ["Sb", 0.375, 0.625, 0.2157], ["Sb", 0.625, 0.375, 0.2157], ["Sb", 0.875, 0.125, 0.2157], ["Sb", 0.625, 0.875, 0.2157], ["Sb", 0.875, 0.625, 0.2157], ["Ga", 0.0, 0.25, 0.1725], ["Ga", 0.25, 0.0, 0.1725], ["Ga", 0.0, 0.75, 0.1725], ["Ga", 0.25, 0.5, 0.1725], ["Ga", 0.5, 0.25, 0.1725], ["Ga", 0.75, 0.0, 0.1725], ["Ga", 0.5, 0.75, 0.1725], ["Ga", 0.75, 0.5, 0.1725], ["Sb", 0.125, 0.125, 0.1294], ["Sb", 0.375, 0.375, 0.1294], ["Sb", 0.125, 0.625, 0.1294], ["Sb", 0.375, 0.875, 0.1294], ["Sb", 0.625, 0.125, 0.1294], ["Sb", 0.875, 0.375, 0.1294], ["Sb", 0.625, 0.625, 0.1294], ["Sb", 0.875, 0.875, 0.1294], ["Ga", 0.004, 0.9991, 0.0865], ["Ga", 0.2518, 0.2485, 0.0853], ["Ga", 0.9958, 0.5041, 0.0814], ["Ga", 0.2405, 0.7561, 0.0866], ["Ga", 0.5031, 0.9985, 0.0859], ["Ga", 0.7467, 0.2555, 0.0842], ["Ga", 0.4974, 0.5017, 0.0857], ["Ga", 0.7536, 0.7474, 0.0853], ["Sb", 0.1211, 0.3596, 0.041], ["Sb", 0.3819, 0.1253, 0.0432], ["Sb", 0.1333, 0.8875, 0.0409], ["Sb", 0.3543, 0.6183, 0.0463], ["Sb", 0.6258, 0.3904, 0.0394], ["Sb", 0.8953, 0.1395, 0.0462], ["Sb", 0.6325, 0.879, 0.0435], ["Sb", 0.8687, 0.6339, 0.0371], ["Ga", 0.0486, 0.2019, 0.9906], ["Ga", 0.2558, 0.0237, 0.9937], ["Ga", 0.9748, 0.803, 0.9989], ["Ga", 0.2219, 0.5033, 0.9988], ["Ga", 0.4881, 0.2627, 0.9987], ["Ga", 0.7823, 0.0055, 0.0063], ["Ga", 0.4971, 0.7365, 0.0117], ["Ga", 0.7735, 0.4614, 0.9846], ["O", 0.713, 0.546, 0.945], ["O", 0.4847, 0.7718, 0.4683], ["P", 0.0086, 0.5223, 0.9526], ["O", 0.5492, 0.6801, 0.5264], ["O", 0.1245, 0.3805, 0.6801], ["O", 0.1689, 0.3345, 0.8155], ["O", 0.4282, 0.894, 0.5874], ["P", 0.6667, 0.0658, 0.4861], ["O", 0.8775, 0.1235, 0.7063], ["Al", 0.9733, 0.4774, 0.5692], ["O", 0.1592, 0.2976, 0.5402], ["O", 0.9423, 0.6197, 0.9349], ["O", 0.6743, 0.8939, 0.7925], ["O", 0.2527, 0.7191, 0.8572], ["P", 0.0697, 0.3637, 0.7226], ["Al", 0.8477, 0.9238, 0.9289], ["O", 0.5545, 0.6995, 0.606], ["O", 0.5222, 0.4593, 0.7781], ["O", 0.3875, 0.3375, 0.522], ["O", 0.3277, 0.4179, 0.769], ["O", 0.7061, 0.5148, 0.7939], ["P", 0.218, 0.0578, 0.5593], ["O", 0.2637, 0.4046, 0.5855], ["O", 0.8231, 0.4951, 0.8503], ["O", 0.8316, 0.1979, 0.5378], ["O", 0.1975, 0.1085, 0.598], ["O", 0.7677, 0.256, 0.668], ["O", 0.8734, 0.9126, 0.978], ["P", 0.6399, 0.7541, 0.6306], ["O", 0.7185, 0.3172, 0.8537], ["O", 0.5643, 0.6563, 0.7984], ["O", 0.5832, 0.0679, 0.7663], ["P", 0.773, 0.5698, 0.6054], ["P", 0.6683, 0.9772, 0.7607], ["O", 0.1456, 0.1815, 0.6597], ["P", 0.5745, 0.6854, 0.4855], ["O", 0.3471, 0.0618, 0.5499], ["P", 0.3782, 0.3202, 0.4803], ["Al", 0.1986, 0.4488, 0.7888], ["O", 0.6999, 0.1395, 0.4541], ["O", 0.1544, 0.2557, 0.7256], ["O", 0.4241, 0.798, 0.9715], ["O", 0.4351, 0.9141, 0.6813], ["O", 0.0731, 0.9998, 0.768], ["P", 0.5636, 0.225, 0.6075], ["O", 0.275, 0.1978, 0.8535], ["O", 0.3785, 0.4314, 0.459], ["O", 0.4313, 0.3156, 0.8192], ["O", 0.2273, 0.9268, 0.562], ["O", 0.1502, 0.0953, 0.5274], ["O", 0.3784, 0.3773, 0.9009], ["P", 0.3648, 0.9643, 0.8219], ["O", 0.6053, 0.7548, 0.6716], ["O", 0.7408, 0.0504, 0.5779], ["P", 0.8461, 0.3644, 0.8518], ["O", 0.3029, 0.4703, 0.9571], ["O", 0.8999, 0.3443, 0.8889], ["P", 0.7345, 0.1555, 0.5557], ["Al", 0.2031, 0.9285, 0.7641], ["Al", 0.0403, 0.3134, 0.9126], ["O", 0.3689, 0.556, 0.8622], ["O", 0.5314, 0.975, 0.9797], ["O", 0.1237, 0.141, 0.4523], ["O", 0.8443, 0.8794, 0.4429], ["O", 0.7635, 0.3082, 0.9713], ["O", 0.057, 0.4567, 0.921], ["O", 0.5587, 0.5811, 0.4636], ["P", 0.3116, 0.3574, 0.9371], ["O", 0.9459, 0.0541, 0.8254], ["O", 0.7076, 0.2144, 0.9118], ["O", 0.1081, 0.499, 0.5475], ["O", 0.5758, 0.6288, 0.9861], ["O", 0.3117, 0.0024, 0.7845], ["O", 0.3799, 0.2826, 0.9634], ["O", 0.9543, 0.3391, 0.7217], ["O", 0.913, 0.002, 0.8928], ["O", 0.9236, 0.459, 0.9752], ["Al", 0.5096, 0.1525, 0.7344], ["O", 0.6331, 0.8201, 0.8667], ["O", 0.4673, 0.2771, 0.7525], ["P", 0.8374, 0.146, 0.6642], ["O", 0.395, 0.087, 0.7153], ["O", 0.4354, 0.0603, 0.8355], ["O", 0.5476, 0.2129, 0.8699], ["O", 0.1157, 0.4496, 0.7486], ["O", 0.59, 0.1955, 0.9679], ["O", 0.9578, 0.4828, 0.4708], ["O", 0.8943, 0.8352, 0.5118], ["P", 0.8307, 0.1595, 0.7471], ["P", 0.8143, 0.5693, 0.8134], ["O", 0.6411, 0.1283, 0.5231], ["P", 0.2023, 0.2774, 0.6843], ["O", 0.3527, 0.6515, 0.7998], ["O", 0.2953, 0.0407, 0.6559], ["O", 0.1981, 0.5491, 0.8224], ["O", 0.7048, 0.9275, 0.9209], ["O", 0.5887, 0.3855, 0.9046], ["P", 0.9193, 0.3805, 0.4919], ["Al", 0.4744, 0.4819, 0.8862], ["O", 0.5036, 0.887, 0.9155], ["O", 0.7557, 0.9814, 0.4964], ["P", 0.586, 0.5372, 0.8062], ["O", 0.4525, 0.2401, 0.4622], ["O", 0.6824, 0.7372, 0.4748], ["O", 0.899, 0.4147, 0.5322], ["O", 0.3713, 0.9259, 0.449], ["O", 0.5217, 0.5834, 0.9189], ["O", 0.7037, 0.5755, 0.5689], ["O", 0.5618, 0.1042, 0.6169], ["O", 0.4751, 0.4985, 0.5703], ["O", 0.2026, 0.306, 0.929], ["O", 0.0971, 0.9811, 0.6432], ["P", 0.8699, 0.9183, 0.4841], ["O", 0.8117, 0.3434, 0.4728], ["O", 0.0543, 0.3775, 0.595], ["O", 0.0974, 0.5717, 0.9779], ["O", 0.9516, 0.1584, 0.7683], ["O", 0.1195, 0.6253, 0.4403], ["P", 0.2938, 0.6196, 0.8365], ["O", 0.0447, 0.7878, 0.9523], ["O", 0.6646, 0.2427, 0.5793], ["P", 0.1756, 0.0683, 0.6427], ["Al", 0.7312, 0.815, 0.8298], ["Al", 0.3985, 0.386, 0.5689], ["O", 0.9528, 0.0114, 0.4779], ["O", 0.4617, 0.2657, 0.5888], ["Al", 0.6763, 0.0108, 0.6198], ["O", 0.9851, 0.2417, 0.9488], ["O", 0.3884, 0.8788, 0.5182], ["O", 0.004, 0.2895, 0.4864], ["P", 0.611, 0.6167, 0.9454], ["P", 0.3463, 0.99, 0.695], ["O", 0.8901, 0.3228, 0.8164], ["O", 0.9064, 0.5677, 0.7879], ["O", 0.7691, 0.0997, 0.9632], ["P", 0.622, 0.8444, 0.9082], ["O", 0.8526, 0.8844, 0.8389], ["Al", 0.4188, 0.1973, 0.8479], ["O", 0.2497, 0.94, 0.7156], ["O", 0.2784, 0.7611, 0.4744], ["O", 0.3396, 0.9727, 0.9517], ["P", 0.9435, 0.9536, 0.8548], ["Al", 0.4516, 0.7454, 0.7869], ["O", 0.6457, 0.7384, 0.932], ["P", 0.4488, 0.9145, 0.9579], ["Al", 0.5637, 0.6018, 0.5698], ["P", 0.3762, 0.8334, 0.4769], ["O", 0.0569, 0.715, 0.8847], ["O", 0.1781, 0.819, 0.7915], ["O", 0.1226, 0.1448, 0.8108], ["O", 0.7718, 0.6795, 0.8276], ["O", 0.5864, 0.2993, 0.6415], ["O", 0.925, 0.1601, 0.6372], ["O", 0.5625, 0.0067, 0.4749], ["O", 0.7444, 0.483, 0.6316], ["O", 0.7852, 0.0333, 0.7592], ["O", 0.6409, 0.3882, 0.7035], ["P", 0.9891, 0.7329, 0.9181], ["O", 0.6435, 0.9208, 0.7234], ["O", 0.8805, 0.7935, 0.9113], ["P", 0.0247, 0.0858, 0.7928], ["O", 0.7553, 0.0534, 0.6571], ["O", 0.7518, 0.6926, 0.6246], ["O", 0.0809, 0.2416, 0.8709], ["O", 0.1375, 0.0915, 0.9784], ["P", 0.4337, 0.3646, 0.7801], ["O", 0.275, 0.9362, 0.85], ["O", 0.6571, 0.8724, 0.6179], ["Al", 0.5368, 0.8322, 0.7059], ["P", 0.1644, 0.2366, 0.8406], ["P", 0.1508, 0.3941, 0.5676], ["O", 0.4659, 0.7753, 0.7409], ["P", 0.6495, 0.2888, 0.6821], ["P", 0.3599, 0.9312, 0.5572], ["P", 0.7085, 0.2068, 0.9565], ["Al", 0.1759, 0.8292, 0.8403], ["O", 0.4394, 0.8659, 0.8142], ["O", 0.2533, 0.2791, 0.4736], ["O", 0.8939, 0.5736, 0.592], ["O", 0.6012, 0.1823, 0.6984], ["O", 0.5655, 0.4998, 0.8455], ["O", 0.056, 0.9076, 0.8524], ["Al", 0.1276, 0.2246, 0.4991], ["O", 0.3178, 0.2868, 0.6765], ["P", 0.635, 0.2878, 0.8853]]}, "structure_after_r2scan": {"lattice_angstrom": [[12.272, 0.0, 0.0], [0.0, 12.272, 0.0], [0.0, 0.0, 35.565]], "sites_fractional": [["Ga", 0.0237, 0.0374, 0.4342], ["Ga", 0.2213, 0.2207, 0.4247], ["Ga", 0.0193, 0.5238, 0.4297], ["Ga", 0.2131, 0.7139, 0.4291], ["Ga", 0.491, 0.0013, 0.4314], ["Ga", 0.7664, 0.2556, 0.4336], ["Ga", 0.4821, 0.4898, 0.4298], ["Ga", 0.7555, 0.7638, 0.4294], ["Sb", 0.1221, 0.3769, 0.3876], ["Sb", 0.3757, 0.1257, 0.387], ["Sb", 0.1215, 0.88, 0.3925], ["Sb", 0.3706, 0.6252, 0.3871], ["Sb", 0.6262, 0.3727, 0.3921], ["Sb", 0.8842, 0.1335, 0.3876], ["Sb", 0.6199, 0.8789, 0.3876], ["Sb", 0.8711, 0.6262, 0.3886], ["Ga", 0.0031, 0.254, 0.3436], ["Ga", 0.2492, 0.9952, 0.3462], ["Ga", 0.9989, 0.7539, 0.3471], ["Ga", 0.2501, 0.4977, 0.3448], ["Ga", 0.5041, 0.253, 0.3459], ["Ga", 0.7529, 0.0031, 0.3466], ["Ga", 0.4988, 0.7499, 0.3451], ["Ga", 0.7473, 0.498, 0.3466], ["Sb", 0.125, 0.125, 0.3019], ["Sb", 0.375, 0.375, 0.3019], ["Sb", 0.125, 0.625, 0.3019], ["Sb", 0.375, 0.875, 0.3019], ["Sb", 0.625, 0.125, 0.3019], ["Sb", 0.875, 0.375, 0.3019], ["Sb", 0.625, 0.625, 0.3019], ["Sb", 0.875, 0.875, 0.3019], ["Ga", 0.0, 0.0, 0.2588], ["Ga", 0.25, 0.25, 0.2588], ["Ga", 0.0, 0.5, 0.2588], ["Ga", 0.25, 0.75, 0.2588], ["Ga", 0.5, 0.0, 0.2588], ["Ga", 0.75, 0.25, 0.2588], ["Ga", 0.5, 0.5, 0.2588], ["Ga", 0.75, 0.75, 0.2588], ["Sb", 0.125, 0.375, 0.2157], ["Sb", 0.375, 0.125, 0.2157], ["Sb", 0.125, 0.875, 0.2157], ["Sb", 0.375, 0.625, 0.2157], ["Sb", 0.625, 0.375, 0.2157], ["Sb", 0.875, 0.125, 0.2157], ["Sb", 0.625, 0.875, 0.2157], ["Sb", 0.875, 0.625, 0.2157], ["Ga", 0.0, 0.25, 0.1725], ["Ga", 0.25, 0.0, 0.1725], ["Ga", 0.0, 0.75, 0.1725], ["Ga", 0.25, 0.5, 0.1725], ["Ga", 0.5, 0.25, 0.1725], ["Ga", 0.75, 0.0, 0.1725], ["Ga", 0.5, 0.75, 0.1725], ["Ga", 0.75, 0.5, 0.1725], ["Sb", 0.125, 0.125, 0.1294], ["Sb", 0.375, 0.375, 0.1294], ["Sb", 0.125, 0.625, 0.1294], ["Sb", 0.375, 0.875, 0.1294], ["Sb", 0.625, 0.125, 0.1294], ["Sb", 0.875, 0.375, 0.1294], ["Sb", 0.625, 0.625, 0.1294], ["Sb", 0.875, 0.875, 0.1294], ["Ga", 0.0085, 0.9951, 0.0864], ["Ga", 0.2557, 0.2435, 0.0861], ["Ga", 0.9984, 0.5012, 0.082], ["Ga", 0.2427, 0.7529, 0.0869], ["Ga", 0.5086, 0.9929, 0.0867], ["Ga", 0.7483, 0.2525, 0.0846], ["Ga", 0.4971, 0.5011, 0.0863], ["Ga", 0.7564, 0.7446, 0.0867], ["Sb", 0.121, 0.3516, 0.0423], ["Sb", 0.3854, 0.1176, 0.0443], ["Sb", 0.1358, 0.8813, 0.0395], ["Sb", 0.3522, 0.6132, 0.046], ["Sb", 0.6221, 0.3842, 0.0406], ["Sb", 0.8913, 0.13, 0.0458], ["Sb", 0.6334, 0.8701, 0.0432], ["Sb", 0.8671, 0.6288, 0.0378], ["Ga", 0.0434, 0.1922, 0.9932], ["Ga", 0.2626, 0.0168, 0.9943], ["Ga", 0.9739, 0.7933, 0.9995], ["Ga", 0.2202, 0.4949, 0.9999], ["Ga", 0.4849, 0.2568, 0.0001], ["Ga", 0.7783, 0.994, 0.0054], ["Ga", 0.495, 0.7312, 0.0121], ["Ga", 0.7671, 0.4513, 0.9877], ["O", 0.7082, 0.534, 0.9474], ["O", 0.4886, 0.7578, 0.4683], ["P", 0.0013, 0.5025, 0.9586], ["O", 0.5586, 0.6705, 0.5268], ["O", 0.1375, 0.3676, 0.6819], ["O", 0.176, 0.3329, 0.8253], ["O", 0.4425, 0.8893, 0.5887], ["P", 0.667, 0.0633, 0.4858], ["O", 0.8832, 0.1009, 0.706], ["Al", 0.9813, 0.4628, 0.5699], ["O", 0.1674, 0.283, 0.5411], ["O", 0.9303, 0.5974, 0.9419], ["O", 0.6809, 0.8742, 0.7928], ["O", 0.2521, 0.7038, 0.858], ["P", 0.0769, 0.3409, 0.7226], ["Al", 0.8548, 0.8983, 0.9281], ["O", 0.5635, 0.6863, 0.6058], ["O", 0.5246, 0.4471, 0.7783], ["O", 0.3965, 0.3242, 0.5221], ["O", 0.3314, 0.3938, 0.7716], ["O", 0.7095, 0.4963, 0.796], ["P", 0.2315, 0.0454, 0.5576], ["O", 0.2724, 0.3935, 0.5852], ["O", 0.8331, 0.4765, 0.8502], ["O", 0.8439, 0.1846, 0.5439], ["O", 0.2168, 0.1, 0.5963], ["O", 0.7789, 0.244, 0.6693], ["O", 0.8737, 0.9028, 0.9777], ["P", 0.6476, 0.7387, 0.6314], ["O", 0.7319, 0.2975, 0.8523], ["O", 0.5776, 0.6466, 0.7922], ["O", 0.5936, 0.0485, 0.7666], ["P", 0.7818, 0.5561, 0.606], ["P", 0.6763, 0.956, 0.7605], ["O", 0.1635, 0.174, 0.6572], ["P", 0.5802, 0.6739, 0.4856], ["O", 0.3598, 0.0474, 0.5472], ["P", 0.3852, 0.3083, 0.4803], ["Al", 0.2024, 0.4294, 0.7908], ["O", 0.6948, 0.1305, 0.4516], ["O", 0.1632, 0.2341, 0.7247], ["O", 0.4238, 0.7968, 0.9722], ["O", 0.4487, 0.9022, 0.6794], ["O", 0.0943, 0.9857, 0.7699], ["P", 0.5693, 0.2139, 0.6093], ["O", 0.2841, 0.1802, 0.8531], ["O", 0.3819, 0.4198, 0.4594], ["O", 0.4435, 0.3076, 0.8228], ["O", 0.2402, 0.9156, 0.5631], ["O", 0.1605, 0.0819, 0.5266], ["O", 0.3915, 0.3612, 0.9069], ["P", 0.378, 0.9536, 0.8207], ["O", 0.6104, 0.7333, 0.6722], ["O", 0.7324, 0.0348, 0.5761], ["P", 0.8595, 0.347, 0.8509], ["O", 0.292, 0.4669, 0.956], ["O", 0.9116, 0.3274, 0.8884], ["P", 0.7394, 0.1448, 0.5567], ["Al", 0.2237, 0.9178, 0.7613], ["Al", 0.0469, 0.2958, 0.9137], ["O", 0.3547, 0.5297, 0.8657], ["O", 0.5365, 0.9699, 0.9799], ["O", 0.127, 0.1334, 0.4529], ["O", 0.8494, 0.8723, 0.4447], ["O", 0.7555, 0.2967, 0.9762], ["O", 0.0527, 0.4375, 0.9279], ["O", 0.5637, 0.5673, 0.4653], ["P", 0.3092, 0.3506, 0.9393], ["O", 0.971, 0.0327, 0.8277], ["O", 0.7157, 0.2133, 0.9134], ["O", 0.1147, 0.4846, 0.5474], ["O", 0.5687, 0.6193, 0.9868], ["O", 0.3286, 0.9945, 0.7833], ["O", 0.361, 0.2823, 0.9719], ["O", 0.9623, 0.3147, 0.7201], ["O", 0.9314, 0.9698, 0.8932], ["O", 0.9185, 0.4388, 0.9823], ["Al", 0.5229, 0.138, 0.7355], ["O", 0.6391, 0.8058, 0.8671], ["O", 0.4783, 0.2577, 0.7569], ["P", 0.846, 0.1328, 0.664], ["O", 0.4113, 0.0745, 0.7143], ["O", 0.4479, 0.0472, 0.8362], ["O", 0.5586, 0.1967, 0.8704], ["O", 0.1173, 0.4214, 0.7517], ["O", 0.5765, 0.2013, 0.9635], ["O", 0.9462, 0.4707, 0.47], ["O", 0.8943, 0.8378, 0.5148], ["P", 0.8366, 0.1351, 0.7466], ["P", 0.8187, 0.5528, 0.8139], ["O", 0.6515, 0.134, 0.5219], ["P", 0.2159, 0.2642, 0.6846], ["O", 0.3753, 0.6359, 0.8063], ["O", 0.3132, 0.034, 0.6543], ["O", 0.2026, 0.545, 0.8178], ["O", 0.7118, 0.9125, 0.9214], ["O", 0.5976, 0.3794, 0.899], ["P", 0.9211, 0.3674, 0.4928], ["Al", 0.4754, 0.469, 0.8859], ["O", 0.5095, 0.8803, 0.9157], ["O", 0.7557, 0.979, 0.4958], ["P", 0.5892, 0.5296, 0.8048], ["O", 0.4617, 0.2298, 0.4624], ["O", 0.6873, 0.7263, 0.4747], ["O", 0.9046, 0.4019, 0.5334], ["O", 0.3746, 0.9174, 0.4526], ["O", 0.5186, 0.5697, 0.9198], ["O", 0.7138, 0.5629, 0.5695], ["O", 0.5646, 0.0937, 0.6196], ["O", 0.4852, 0.4866, 0.5701], ["O", 0.2044, 0.2959, 0.9277], ["O", 0.1155, 0.9729, 0.6422], ["P", 0.8714, 0.9159, 0.4853], ["O", 0.8136, 0.3192, 0.477], ["O", 0.0645, 0.3654, 0.5959], ["O", 0.0874, 0.5574, 0.9839], ["O", 0.9563, 0.1322, 0.7686], ["O", 0.1182, 0.6181, 0.4455], ["P", 0.2966, 0.6038, 0.8378], ["O", 0.0361, 0.7684, 0.9525], ["O", 0.6712, 0.2302, 0.5819], ["P", 0.1935, 0.0603, 0.6402], ["Al", 0.7382, 0.7972, 0.83], ["Al", 0.4073, 0.3749, 0.5684], ["O", 0.9532, 0.01, 0.4788], ["O", 0.468, 0.2571, 0.5911], ["Al", 0.6774, 0.9977, 0.6196], ["O", 0.9871, 0.2242, 0.9496], ["O", 0.3985, 0.8554, 0.5206], ["O", 0.0126, 0.2837, 0.487], ["P", 0.6066, 0.6052, 0.9464], ["P", 0.362, 0.9806, 0.6926], ["O", 0.9075, 0.3056, 0.8162], ["O", 0.9089, 0.5551, 0.7878], ["O", 0.7508, 0.0923, 0.966], ["P", 0.6263, 0.8324, 0.9082], ["O", 0.8605, 0.8679, 0.8377], ["Al", 0.4288, 0.1835, 0.8485], ["O", 0.2647, 0.9322, 0.7133], ["O", 0.2826, 0.7492, 0.4763], ["O", 0.3463, 0.9728, 0.9512], ["P", 0.958, 0.9263, 0.854], ["Al", 0.4586, 0.7339, 0.7862], ["O", 0.6418, 0.7269, 0.9331], ["P", 0.4536, 0.9107, 0.9575], ["Al", 0.5739, 0.5899, 0.5691], ["P", 0.3815, 0.8199, 0.4782], ["O", 0.0471, 0.6712, 0.8884], ["O", 0.2066, 0.8049, 0.7878], ["O", 0.1281, 0.1471, 0.8083], ["O", 0.7757, 0.6608, 0.8301], ["O", 0.5942, 0.287, 0.6437], ["O", 0.9372, 0.1478, 0.6387], ["O", 0.5598, 0.0045, 0.4785], ["O", 0.752, 0.4704, 0.6325], ["O", 0.7944, 0.0086, 0.7593], ["O", 0.6521, 0.3757, 0.7052], ["P", 0.98, 0.7026, 0.9203], ["O", 0.6505, 0.8989, 0.7236], ["O", 0.8724, 0.7646, 0.9122], ["P", 0.0384, 0.0707, 0.7928], ["O", 0.7618, 0.044, 0.6551], ["O", 0.7602, 0.6789, 0.6256], ["O", 0.0893, 0.2122, 0.8738], ["O", 0.1362, 0.0809, 0.9864], ["P", 0.4414, 0.3487, 0.7824], ["O", 0.2852, 0.9257, 0.848], ["O", 0.6646, 0.8588, 0.6213], ["Al", 0.5419, 0.815, 0.7052], ["P", 0.1715, 0.2222, 0.8431], ["P", 0.1592, 0.3812, 0.5676], ["O", 0.4634, 0.767, 0.7402], ["P", 0.6608, 0.277, 0.6834], ["P", 0.3732, 0.918, 0.5576], ["P", 0.6994, 0.2017, 0.9574], ["Al", 0.1939, 0.8164, 0.8359], ["O", 0.4509, 0.8539, 0.8141], ["O", 0.2612, 0.2658, 0.4743], ["O", 0.9032, 0.5586, 0.5936], ["O", 0.6154, 0.1705, 0.7005], ["O", 0.5587, 0.5075, 0.8447], ["O", 0.0645, 0.8677, 0.8509], ["Al", 0.1341, 0.2137, 0.4992], ["O", 0.3324, 0.2758, 0.6799], ["P", 0.6447, 0.2768, 0.8835]]}, "definitions": "The barrier for holes is the channel's valence edge less the insulator's, and that for electrons is the insulator's conduction edge less the channel's. By our own rule, the glass's valence edge passes over one filled level for every 20 anions, which in oxides usually puts it 0.2 to 0.7 eV under the highest, and with nitrogen can put it further. Its conduction edge passes over up to as many empty levels that are spread over fewer than ten atoms.", "run_times": ["r²SCAN and HSE06 on the channel's crystal in our DFT code (8 atoms): 64 s on 16 vCPUs (AMD EPYC).", "melt, quench and vibrations of the glass with PET-MAD, 6 runs (115 atoms): 2,138 to 3,183 s each on 4 vCPUs (AMD EPYC).", "r²SCAN relaxation of the glass in our DFT code, 6 runs (115 atoms): 130 to 1,609 s each on 16 vCPUs (AMD EPYC, Intel Xeon).", "levels of the glass in our DFT code, once with HSE06 and twice with dielectric-dependent PBE0, 6 runs (115 atoms): 221 to 770 s each on 16 vCPUs (AMD EPYC, Intel Xeon).", "melt and quench of the insulator on the channel with PET-MAD, 10 runs (273 atoms): 757 to 1,792 s each on 16 vCPUs (AMD EPYC, Intel Xeon).", "r²SCAN relaxation of the stack in our DFT code, 10 runs (273 atoms): 435 to 1,713 s each on 16 vCPUs (AMD EPYC, Intel Xeon)."]}